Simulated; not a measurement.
{"formula": "Rb2NpZrO6", "space_group": "Fm-3m", "property": "magnetic ground state among collinear orders", "method": {"name": "r²SCAN", "program": "dft", "known_error": "On compounds of Ce, Yb and the actinides in our tests, it told rightly whether a magnet has a net moment or is an antiferromagnet in 29 of 41, and gave moments to 30 of 43 that have no magnetic order."}, "notes": ["The moments are spins alone, and a site's is that within a sphere whose radius is about 0.4 of its atom's shortest bond.", "The values with spin–orbit coupling rest on a further run, with no atom moved and the spins started along c. All the others leave it out. A small change in an actinide's spin doesn't show that the coupling matters little.", "A partly filled 5f shell has several states in r²SCAN, and a calculation can end in one that is up to 0.1 eV per atom above the lowest, with another gap and another ranking of the magnetic orders.", "The moments on neptunium are the spins alone, without the orbital moment, which opposes the spin and is usually as large or larger. The real moments on neptunium, and their order, may be quite different, or they may vanish.", "r²SCAN puts the filled 5f levels of neptunium too high and the empty ones too low, so the real gap may be much wider than r²SCAN's, as it was by 1.5 to 2 eV in our tests of three dioxides.", "With spin–orbit coupling a gap in r²SCAN is usually too narrow, so it needn't be nearer the real one than the gap without."], "caution": "Some of these results are doubtful; see the notes after them.", "values": {"magnetic_order": "antiferromagnetic", "kind_of_order_is_decided_in_this_method": true, "net_moment_μB_per_formula_unit": 0.0, "site_moments_μB": {"Np": [1.04, -1.04], "O": [0.04, -0.04]}, "with_spin_orbit": {"sizes_of_spin_moments_μB": {"Np": 0.96}}, "without_it_on_the_same_k_points": {"sizes_of_spin_moments_μB": {"Np": 1.04}}, "list_of_orders": [{"order": "the ground state's order (spins opposed in half of the Np–Np pairs at 5.95 Å)", "energy_meV_per_magnetic_atom": -2.6}, {"order": "spins opposed in 2/3 of the Np–Np pairs at 5.95 Å", "energy_meV_per_magnetic_atom": -0.3}, {"order": "parallel spins", "energy_meV_per_magnetic_atom": 0}, {"order": "no moments", "energy_meV_per_magnetic_atom": 672}]}, "structure": {"cell": {"a": 8.415}, "sites": [["Rb", "8c", 0.25, 0.25, 0.25], ["Np", "4a", 0, 0, 0], ["Zr", "4b", 0.5, 0.5, 0.5], ["O", "24e", 0.2477, 0, 0]], "relaxed_in": "r²SCAN", "starting_structure": "a calculated one from the Alexandria database"}, "ground_state": {"method": "r²SCAN", "program": "dft", "energy_above_hull_meV_per_atom": 43}, "notes_on_the_results": {"notes": ["By their coarse meshes of k-points, the list's energies can be several meV off.", "Spins are opposed in half of the Np–Np pairs at 5.95 Å and in all at 8.41 Å. The spins form alternating (111) layers, 4.9 Å apart.", "This is the lowest state found from four collinear starts. The list's distances and energies, per Np, are from rougher runs with fewer k-points, on the structure relaxed from parallel spins. With the full k-points, and relaxed only where that promised a gain, this state lies 2.5 meV per Np below parallel spins. Relaxing this order promised next to no gain, so its structure is the one to which the parallel start relaxed. In the list, the state at +672 is a metal."]}}